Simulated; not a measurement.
{"formula": "ZrTeS", "space_group": "C2/m", "property": "relaxed structure and formation energy", "method": {"name": "r²SCAN+rVV10", "program": "dft", "known_error": "On layered crystals in our tests, it missed measured formation enthalpies by 0.08 eV per atom and volumes by 1.9% on average. Its competing phases and elements may have used any of our builds. Put on one zero, their energies agreed within 0.13 meV per atom in nine of ten, but about one magnetic run in fifty ended in another state."}, "notes": ["A learned potential took the relaxation's first steps, and DFT finished it. No distortion of lower symmetry was looked for, except any that an order of spins or orbitals brings, so the crystal may be unstable against one.", "The values with spin–orbit coupling rest on a further run, with no atom moved. All the others leave it out.", "The hull is built from a list of measured and predicted phases of these elements, in the same method. Most of those were relaxed by a learned potential and then loosely by DFT, which in a few left the potential's cell as it was.", "In our tests the cohesive energies of 22 transition metals missed by 0.4 eV per atom on average, and a compound carries its elements' errors in proportion.", "The formation energy is relative to ω-Zr (lower in r²SCAN+rVV10 than its usual form), trigonal Te and orthorhombic S₈."], "caution": "Some of these results are doubtful; see the notes after them.", "values": {"formation_energy_eV_per_atom": -1.424, "energy_above_hull_meV_per_atom": 2, "cohesive_energy_eV_per_atom": 5.28, "band_gap_eV": 0.0, "states_at_fermi_level_per_eV_per_atom": 0.04, "unenhanced_sommerfeld_coefficient_mJ_per_K2_per_mol_of_atoms": 0.1, "density_g_per_cm3": 5.07, "volume_Å3_per_atom": 27.37, "magnetic_order": "none", "formation_energy_with_spin_orbit_eV_per_atom": -1.422, "band_gap_with_spin_orbit_eV": 0.0, "states_at_fermi_level_with_spin_orbit_per_eV_per_atom": 0.06, "dimensions_of_bonding": 2, "is_polar": false, "nearest_neighbours_Å": {"Zr–S": 2.55, "Zr–Te": 2.92}, "neighbours": {"Zr": "3 S at 2.55 Å and 3 Te at 2.92 Å [ZrS₃Te₃ octahedron, angles 82 to 98°]", "Te": "3 Zr at 2.92 Å", "S": "3 Zr at 2.55 Å"}, "shortest_distances_of_other_pairs_Å": {"Zr–Zr": 3.67}, "lowest_mixture_of_other_formulas": [{"formula": "ZrS2", "space_group": "P-3m1", "share_of_atoms": 0.5, "formation_energy_eV_per_atom": -1.796, "structure_is_from": "the Materials Project"}, {"formula": "ZrTe2", "space_group": "P-3m1", "share_of_atoms": 0.5, "formation_energy_eV_per_atom": -1.057, "structure_is_from": "the Materials Project"}], "energy_above_that_mixture_meV_per_atom": 2}, "structure": {"cell": {"a": 14.07, "b": 3.841, "c": 6.612, "beta": 113.2}, "sites": [["Zr", "4i", 0.2499, 0, 0.2638], ["Te", "4i", 0.108, 0, 0.8016], ["S", "4i", 0.3558, 0, 0.6785]], "relaxed_in": "r²SCAN+rVV10", "before_relaxation": {"source": "a calculated one from the Alexandria database", "space_group": "C2/m", "cell": {"a": 14.98, "b": 3.836, "c": 6.622, "beta": 112.23}, "sites": [["Zr", "4i", 0.2492, 0, 0.2635], ["Te", "4i", 0.1154, 0, 0.8055], ["S", "4i", 0.3504, 0, 0.6758]]}}, "notes_on_the_results": {"notes": ["The states at the Fermi level are averaged over about 0.1 eV. Its bands overlap so little that this average may be what gives it most of them, so they and the Sommerfeld coefficient are only rough.", "Through its 3 Te and 3 S, Zr shares edges with 6 Zr.", "The strongest bonds, judged by their lengths, form layers, and the shortest contact between those is Te–S at 3.83 Å.", "Another structure of this formula, one built by analogy with a form of TiTeS, in space group P3m1, lies 5 meV per atom above the crystal, which counts as a tie, and its volume is about 2% smaller.", "No lower state came from starting with parallel spins.", "Any gap is under 0.05 eV, as the valence and conduction bands touch or nearly do.", "With spin–orbit coupling it has no gap, as the valence and conduction bands overlap by at least 0.11 eV. Without it there is none, as they overlap by at least 0.02 eV. The two overlaps come from different k-points, so a change in them needn't all be the coupling's.", "Its bands, in r²SCAN+rVV10, touch or overlap only slightly, and that functional can close a real gap."]}, "run_times": {"relaxation_and_ground_state": ["The learned potential PET-MAD, first guess at the structure, which DFT may not use (6 atoms): 13 s on 4 vCPUs (AMD EPYC).", "r²SCAN+rVV10 single point, 4 runs (6 atoms): from 7 s (192 k-points, light settings) to 13 s (192 k-points, spin-polarised, light settings) on 4 vCPUs (AMD EPYC), summing to 41 s.", "r²SCAN+rVV10 relaxation, 3 runs (6 atoms): from 9 s (240 k-points, 5 steps) to 16 s (648 k-points, 5 steps) on 16 vCPUs (AMD EPYC), summing to 36 s.", "r²SCAN+rVV10 single point with band energies, 2 runs (6 atoms, 288 k-points): 7 s (bands at 349 k-points) and 20 s (bands at 1,336 k-points) on 16 vCPUs (AMD EPYC).", "r²SCAN+rVV10 single point with band energies (6 atoms, 288 k-points, bands at 48 k-points): 13 s on 4 vCPUs (AMD EPYC).", "r²SCAN+rVV10 single point with density of states (6 atoms, 135 k-points, 1,080-point k-mesh for the density of states): 9 s on 16 vCPUs (AMD EPYC).", "r²SCAN+rVV10+SOC single point with density of states (6 atoms, 135 k-points, 1,080-point k-mesh for the density of states): 15 s on 16 vCPUs (AMD EPYC).", "r²SCAN+rVV10+SOC single point with band energies (6 atoms, 135 k-points, bands at 12 k-points): 7 s on 16 vCPUs (AMD EPYC).", "Together these used 30 vCPU-minutes."]}}